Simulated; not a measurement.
{"material": "amorphous Fe₇₈B₁₃Mo₉", "nominal_atomic_percent": {"B": 13.0, "Fe": 78.0, "Mo": 9.0}, "how_its_cells_were_made": "The learned potential PET-OMat-S 1.0 cooled 4 melts of about 100 atoms (starting temperature 2900 to 3300 K) at 78 to 92 K/ps, with its pressure corrected to DFT's, to 45% of their starting temperature, and then to 300 K in a few ps. VASP, in r²SCAN at one k-point, with collinear spin from a ferromagnetic start, then relaxed each glass's atoms and volume at 0 K. So fast a quench leaves more disorder than a real glass has, and the composition may really crystallise or unmix.", "cell": "Number 2 of 4. One cell's values scatter about the glass's.", "atoms_in_the_cell": {"B": 14, "Fe": 80, "Mo": 9}, "structure": {"method": "A learned potential's quench, relaxed in r²SCAN by VASP.", "cubic_cell_side_angstrom": 10.565, "positions_angstrom": {"B": [[8.03, 7.71, 4.31], [2.16, 5.14, 10.35], [8.76, 5.03, 0.18], [0.64, 9.48, 4.73], [7.15, 9.34, 0.27], [5.82, 9.89, 3.92], [5.39, 8.68, 7.94], [4.5, 3.04, 2.67], [10.45, 6.15, 7.4], [3.81, 2.37, 7.75], [3.09, 5.48, 6.62], [1.07, 1.03, 2.35], [7.55, 2.06, 1.67], [1.82, 2.84, 5.01]], "Fe": [[4.78, 4.74, 7.84], [6.47, 3.39, 3.8], [4.32, 5.18, 10.56], [9.68, 1.49, 7.55], [9.53, 10.45, 5.6], [5.07, 2.87, 9.42], [8.67, 3.94, 2.16], [7.53, 0.27, 7.07], [7.21, 4.53, 6.37], [9.02, 4.05, 4.54], [2.74, 4.04, 3.49], [7.98, 2.24, 5.81], [3.39, 7.74, 2.76], [1.46, 2.28, 7.22], [7.75, 9.83, 4.13], [9.73, 1.85, 1.21], [1.82, 7.04, 6.7], [7.88, 8.56, 6.19], [3.09, 3.57, 1.13], [9.76, 8.56, 3.11], [2.99, 7.44, 0.04], [6.52, 4.93, 9.59], [1.64, 1.69, 0.5], [8.2, 10.48, 1.76], [0.14, 5.27, 3.27], [5.84, 3.28, 1.16], [1.2, 4.68, 8.13], [9.38, 8.76, 10.5], [6.03, 0.95, 5.16], [6.73, 6.74, 7.37], [9.66, 3.84, 6.92], [5.18, 7.29, 1.13], [6.88, 5.41, 1.54], [3.33, 8.98, 7.98], [1.76, 0.8, 4.62], [2.94, 6.18, 8.64], [0.51, 2.86, 3.14], [10.41, 2.15, 5.33], [0.5, 4.11, 0.96], [4.72, 5.23, 2.7], [5.41, 9.33, 6.01], [3.23, 3.6, 6.24], [0.13, 10.24, 1.07], [4.14, 2.29, 4.52], [2.09, 9.68, 10.2], [3.47, 9.7, 1.43], [8.88, 6.23, 5.86], [10.4, 8.1, 6.09], [5.11, 5.09, 5.27], [9.01, 7.45, 8.15], [8.66, 0.59, 9.8], [7.21, 9.13, 8.75], [2.61, 3.25, 9.36], [3.95, 10.3, 3.88], [10.22, 3.04, 9.39], [5.1, 7.08, 9.18], [2.13, 5.84, 1.87], [9.51, 9.68, 7.94], [5.54, 2.74, 6.57], [9.47, 6.37, 1.64], [3.54, 0.73, 6.31], [8.39, 1.81, 3.56], [7.94, 3.19, 10.53], [0.46, 0.56, 9.28], [4.99, 9.37, 10.05], [1.66, 9.62, 2.92], [5.84, 1.21, 2.68], [10.12, 0.32, 3.4], [0.96, 7.95, 1.34], [7.39, 5.74, 3.94], [6.5, 0.91, 0.06], [5.71, 9.54, 1.91], [4.41, 7.14, 6.67], [1.09, 7.35, 3.99], [4.14, 1.2, 0.35], [3.08, 6.19, 4.59], [8.72, 5.11, 8.56], [1.15, 10.31, 6.86], [3.04, 1.48, 2.55], [2.9, 0.8, 8.79]], "Mo": [[7.49, 2.59, 8.28], [0.16, 6.18, 9.97], [2.77, 8.8, 5.3], [5.32, 0.56, 8.14], [7.57, 7.91, 2.1], [0.94, 4.84, 5.58], [0.91, 8.2, 8.67], [5.63, 7.66, 4.1], [7.65, 7.01, 10.17]]}}, "density": {"method": "The volume that VASP's r²SCAN gave after the learned potential's quench.", "known_error": "Against 31 measured amorphous metals it was 3% high on average, and its root-mean-square error in a change was 9%.", "g_per_cm3": 7.72}}